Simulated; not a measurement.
{"formula": "MgPtSbO6", "space_group": "P-31c", "property": "magnetic moments under pressure", "method": {"name": "r²SCAN, from cells of slightly less and more volume with the shape and atoms relaxed, at 0 K", "program": "dft", "known_error": "In our tests of r²SCAN on three strongly magnetic metals, the net moment's fall with pressure was within 12% of the measured one in two of them, but three times too small in YFe₂, and in 29 crystals whose d ln m/d ln V was 1 or more, another meta-GGA found no magnetic order in half, and typically differed by a factor of two in the rest."}, "notes": ["The values leave out spin–orbit coupling.", "The remaining notes are on the crystal's structure and ground state.", "Without a U, r²SCAN can turn an insulating oxide or halide with moments into a metal.", "r²SCAN can give a metal moments that are too large, or that the real one lacks, and can choose the wrong order."], "values": {"log_moment_slope_with_log_volume": 0.09, "hydrostatic_bulk_modulus_GPa": 125}, "structure": {"cell": {"a": 5.17, "c": 8.816}, "sites": [["Mg", "2b", 0, 0, 0], ["Pt", "2c", "1/3", "2/3", 0.25], ["Sb", "2d", "2/3", "1/3", 0.25], ["O", "12i", 0.0019, 0.348, 0.131]], "relaxed_in": "r²SCAN", "starting_structure": "a calculated one from the Alexandria database"}, "ground_state": {"method": "r²SCAN", "program": "dft", "energy_above_hull_meV_per_atom": 85, "magnetic_order": "ferromagnetic"}, "notes_on_the_results": {"notes": ["With 2% less and more volume (steps of 0.02 in ln V), and the shape and atoms relaxed, in the same magnetic order, the pressure changes by +2.63 and −2.36 GPa, which is a bulk modulus of 125 GPa. Each 1% of volume changes a by 0.16% and c by 0.68%.", "The integral of the spin density's size, which is 0.12 μB per atom, changes by −0.21% when squeezed and by +0.15% when stretched, so d ln m/d ln V is 0.09. The net moment changes by −0.001 and +0.001 μB per formula unit.", "The remaining notes are on the crystal's structure and ground state.", "Spin–orbit coupling takes the ground state's density of states at the Fermi level from 0.31 to 0.49 per eV per atom.", "Spin–orbit coupling takes the ground state's largest spin moment from 0.24 to 0.16 μB."]}, "run_times": {"this_property": ["r²SCAN relaxation in a fixed cell, 7 runs (18 atoms, 432 k-points, spin-polarised): from 25 s (2 steps) to 80 s (5 steps) on 16 vCPUs (AMD EPYC), summing to 6.6 min."]}}